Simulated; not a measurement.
{"formula": "La2Ni2Zn3Al", "space_group": "Cm", "property": "surface energy and work function", "of": {"face": "(0 1 0)", "termination": "La2Ni2Zn3Al, with La2Ni2Zn3Al at 2.08 Å beneath it as cut"}, "method": {"name": "r²SCAN on a slab", "program": "dft", "known_error": "In our r²SCAN tests, work functions were 0.2 eV too low on average and up to 0.7 (37 faces of 16 crystals), and five elements' mean surface energies within 21% of measurement; compounds' are untested."}, "notes": ["The slab has no spin, so any moment that Ni would take up at the face is left out.", "The surface stress is rough: in our test on one face of a metal, it went from 0.8 to 1.9 N/m with the mesh and the thickness.", "The slab is bare and stoichiometric. A learned potential (PET-OMat) chose its cut and starting positions, from which r²SCAN relaxed it. A reconstruction may have been missed, and no other thickness was tried."], "values": {"surface_energy_J_per_m2": 1.36, "work_function_eV": 3.54, "tensile_surface_stress_averaged_over_directions_N_per_m": 1.3, "outer_atoms_move_out_from_slab_middle_A": {"La": -0.01, "Ni": -0.17, "Zn": -0.1, "Al": -0.06}}, "structure": {"cell": {"a": 9.773, "b": 4.165, "c": 7.312, "beta": 90.02}, "sites": [["La", "2a", 0, 0, 0], ["La", "2a", 0.1052, 0, 0.4909], ["Ni", "2a", 0.2637, 0, 0.9838], ["Ni", "2a", 0.8349, 0, 0.4951], ["Zn", "2a", 0.3855, 0, 0.2965], ["Zn", "2a", 0.3905, 0, 0.6837], ["Zn", "2a", 0.7175, 0, 0.1863], ["Al", "2a", 0.7196, 0, 0.7985]], "relaxed_in": "r²SCAN", "starting_structure": "a calculated one from the Open Quantum Materials Database", "slab": {"atoms": 40, "thickness_A": 10.4, "surface_cell": {"a": 7.31, "b": 9.77, "gamma": 90.0}}}, "ground_state": {"method": "r²SCAN", "program": "dft", "energy_above_hull_meV_per_atom": 17, "magnetic_order": "none"}, "notes_on_the_results": {"notes": ["The cut breaks 16.8 La–Zn (3.21 to 3.31 Å), 8.4 Ni–Zn (2.56 to 2.59 Å), 5.6 La–Al (3.26 to 3.33 Å), 5.6 La–Ni (3.06 to 3.11 Å), 2.8 Ni–Al (2.52 Å), 2.8 Zn–Al (2.80 Å) and 2.8 Zn–Zn (2.77 Å) bonds per nm², for the two new faces together."]}, "run_times": {"this_property": ["The learned potential PET-OMat, first guess at the structure, which DFT may not use (8 atoms): 12 s on 4 vCPUs (AMD EPYC).", "The learned potential PET-OMat, screening and relaxations of candidate slabs, 3 runs (at most 112 atoms): from 27 s (1 face) to 2.8 min (13 faces) on 16 vCPUs, summing to 4.0 min.", "r²SCAN relaxation in a fixed cell, 6 runs (cell with vacuum): from 38 s (16 atoms, 81 k-points, 5 steps) to 3.1 min (32 atoms, 36 k-points, 6 steps) on 16 vCPUs (Intel Xeon), summing to 10 min.", "r²SCAN single point, 11 runs: from 39 s (16 atoms, 169 k-points, cell with vacuum) to 3.8 min (16 atoms, 728 k-points) on 16 vCPUs, summing to 19 min.", "Together these used 8.9 vCPU-hours.", "These runs were for 6 cuts of its faces together."]}}